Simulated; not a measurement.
{"property": "formation energy and charge levels of a defect in a 2D semiconductor or insulator", "host": "monolayer MoSe₂ (2H)", "formula": "MoSe2", "defect": "the atoms of PH on a site of Se", "symbol": "PH_Se", "series": ["Groups on a site of Se, in monolayer MoSe₂, with what is put in changing", "Monolayers with PH on the site of an anion, with the host changing"], "method": "Plane-wave PAW DFT in our DFT code, on a free-standing monolayer that repeats only in its plane, with no symmetry and no vibrations. r²SCAN+rVV10 made 75 rough relaxations in a cell of 48 sites at one k-point, from different sites, remade bonds, random moves and net spins, and from the lowest neutral shapes among 120 relaxations in a learned potential. The search had no starts from the learned potential PET-MAD. In 3,051 other cases its starts gave a neutral form over 0.1 eV (4% of a typical gap) below the other first starts' in 1.0%, and such a form of another defect in 2.4%. That test covered only neutral states. r²SCAN+rVV10 relaxed the lowest few at each charge in the main cell of 108 sites at Γ, and HSE06, which has no dispersion here, relaxed the lowest few of those, and each charge's shape at the next. r²SCAN+rVV10 also tried HSE06's lowest. rev-vdW-DF2 relaxed only r²SCAN+rVV10's lowest, or failing that HSE06's. Each of these three functionals has its own lattice, which is held. Forces were brought under 0.025 eV/Å. The charges from −2 to +2 were tried. The screened hybrid is a single point on HSE06's structure. It is r²SCAN with a share of exact exchange that follows the sheet's calculated screening, from 6% at short range to 100% at long range. Spin–orbit coupling is only in the values that name it, which are single points with any moment along the normal. Each listed charge's lowest state in the main cell was tested by our DFT code's search for lower electronic states. A charged cell is corrected to a lone defect by our own form of the dielectric-slab correction (after Komsa and others, Phys. Rev. X 4, 031044), with r²SCAN+rVV10's static polarisabilities and the far atoms' potentials. The large cell has 243 sites.", "lab_check_and_known_error": "This kind missed its lab check for levels, sites and ionisation energies, and passed it for the type of doping. The levels were measured by tunnelling in Mo and W dichalcogenides on substrates, while these sheets are free, and are themselves uncertain by 0.1 to 0.35 eV. With spin–orbit shifts added, HSE06's one-electron levels missed 21 measured depths by 0.30 eV on average (14% of the gap, against a mark of 10%), mostly by being shallower, and ordered 87% of clearly different pairs rightly. Its charge transition levels missed 12 by 0.29 eV (15%), the screened hybrid's by 0.27 (14%), and both ordered only 55% rightly. HSE06 had the measured type of doping in 24 of 26 cases, and the site, shape or spin in 10 of 14, some of them measured on thicker crystals, and two hosts' ionisation energies missed by 3% on average. Before doubtful measurements were set aside those were 25 of 29, 10 of 15 and, for three hosts, 6%. No formation energy was checked against a measurement. In r²SCAN+rVV10, and mostly in Mo and W dichalcogenides, a cell about twice as large moved formation energies and levels by 0.02 eV on average (under 1% of the mean energy or gap), though a shallow carrier's can move by 0.2. In that functional VASP repeated 49 formation energies to 0.02 eV on average (0.7% of their mean size), and 99 levels to under 0.01 eV (0.3% of the gap). In 59 cases from across this kind, a search with three times the starts found an HSE06 state that was over 0.1 eV lower (4% of a typical gap) at 10 of 195 charges, by up to 0.85 eV, though at none in a Mo or W dichalcogenide.", "definitions": "A defect counts as named while its guests stay near their sites and no other atom leaves its own by most of a bond. Other defects of the same atoms, such as swaps, weren't searched in full. Charge transition levels are thermodynamic, between the lowest shapes and spins found at each charge, and include the weakly screened energy of charging a sheet in vacuum. Of the band gaps, only the screened hybrid's and G₀W₀'s have that energy too, so a level just beyond another method's edge (a negative depth) can be inside a free sheet's gap. The screened hybrid's depths can be a few tenths of an eV too large, as its gap is mostly wider than G₀W₀'s and lacks spin–orbit coupling. A substrate or a dielectric would narrow the gap, and make donors and acceptors shallower. A carrier spreads over the cell if its mean weight on the outer half of the atoms is over 60% of that on all. A charge that is only such a carrier isn't counted, and a method that doesn't hold a charge has no value for its levels. A defect that is positive at mid-gap acts as a donor, and one that is negative as an acceptor, while a neutral one may still be a deep trap. There two charges are given where a level lies within 0.1 eV, and a neutral defect's spread carrier counts as given up. The screening length is 2π times the in-plane polarisability. One-electron levels are Kohn–Sham eigenvalues above that method's valence band, aligned by the far atoms with no charge correction. They're among the ten bands on either side of the last filled one, less those that spread over the cell. Without spin or spin–orbit coupling each holds two electrons. HSE06's solid reservoirs have r²SCAN+rVV10's cells, which are scaled to its own minimum unless they hold layers, chains or molecules. In a limit that is rich in one of the host's elements, the monolayer sets the other's, and no further compound is considered. A method in which the monolayer is unstable against its elements has no such limits. Heights count from the bent sheet, and nearest atoms are in Å from the defect's middle, with z along the normal. Moments are Hirshfeld's. A small v is a vacancy.", "notes": ["At the charge +2, r²SCAN+rVV10 didn't hold a further hole at the defect.", "In r²SCAN+rVV10 the level to the charge +1 lies well inside the valence band, and isn't listed.", "In r²SCAN+rVV10 the level to the charge -1 lies well inside the conduction band, and isn't listed.", "In r²SCAN+rVV10 the level to the charge -2 lies well inside the conduction band, and isn't listed."], "host_values": {"lattice_constants_Å": {"HSE06": [3.281], "r²SCAN+rVV10": [3.304], "rev-vdW-DF2": [3.304]}, "bonds_in_HSE06_Å": {"Mo–Se": [2.51]}, "band_gap_eV": {"HSE06": 1.98, "screened hybrid": 2.44, "r²SCAN+rVV10": 1.57, "rev-vdW-DF2": 1.49, "r²SCAN+rVV10 with spin–orbit coupling": 1.46, "G₀W₀ from r²SCAN, on HSE06's structure": 2.18}, "valence_band_from_the_vacuum_eV": {"HSE06": -5.72, "screened hybrid": -5.99, "r²SCAN+rVV10": -5.58, "rev-vdW-DF2": -5.53, "r²SCAN+rVV10 with spin–orbit coupling": -5.48}, "static_screening_length_in_r²SCAN+rVV10_Å": 49.5, "carriers_trapped_by_the_perfect_sheet": {"about": "In the same cells and methods, the sheet with no defect was searched for a pair of holes or of electrons that traps itself, from joined atoms and broken bonds, and in HSE06 for a single carrier, from a few distortions. A positive depth means that they are lower trapped than in the band, and a negative one that the state is metastable. No barrier to trapping was calculated, and none of this was checked against a measurement.", "states": [{"carriers": "an electron", "structure_in_HSE06": "No bond is made or broken. The largest moment is 0.53 μB, on Mo.", "transition": "(0/-1)", "below_the_conduction_band_eV": {"HSE06": -0.29, "screened hybrid": -0.07}}]}, "formation_energy_eV_per_formula_unit": {"HSE06": -2.31, "r²SCAN+rVV10": -2.05, "rev-vdW-DF2": -1.85}}, "formation_energy_when_neutral_eV": {"from black P, H₂ gas and solid Se (P3_121)": {"HSE06": 0.32, "r²SCAN+rVV10": 0.36, "rev-vdW-DF2": 0.36, "r²SCAN+rVV10 in the large cell": 0.36}, "on the two limits": "They are lower bounds, since a guest's own compounds with the host's elements may form first, which can raise them by several eV.", "Mo-rich, with P from black P and H from H₂ gas": {"HSE06": -0.84, "r²SCAN+rVV10": -0.66, "rev-vdW-DF2": -0.57}, "Se-rich, with P from black P and H from H₂ gas": {"HSE06": 0.32, "r²SCAN+rVV10": 0.36, "rev-vdW-DF2": 0.36}}, "charge_with_the_Fermi_level_at_mid_gap": {"HSE06": "0", "screened hybrid": "0", "r²SCAN+rVV10": "0", "rev-vdW-DF2": "0"}, "charges_stable_within_the_gap": {"HSE06": [0], "screened hybrid": [0]}, "charge_transition_levels": [], "agreement_of_the_methods": "HSE06, r²SCAN+rVV10 and rev-vdW-DF2 agree on the sign of the formation energy from the elements, and span 0.04 eV, or 11% of the largest. HSE06, screened hybrid, r²SCAN+rVV10 and rev-vdW-DF2 agree on its charge at mid-gap.", "states": [{"charge": 0, "method": "HSE06", "net_spin_μB": 0, "structure": "One P lies 0.29 Å inwards from a site of Se, with 1 H at 1.41 Å and 3 Mo at 2.37 Å. One H lies 1.13 Å outwards from a site of Se, with 1 P at 1.41 Å.", "Bader_charges_e": ["P +0.10", "H -0.48"], "one_electron_levels_in_the_gap_eV": {"HSE06": [], "r²SCAN+rVV10 with spin–orbit coupling": []}, "nearest_atoms": ["P 0.00 0.00 1.34", "H 0.00 0.00 2.75", "Mo 0.00 -1.92 -0.05", "Mo 1.67 0.96 -0.05", "Mo -1.67 0.96 -0.05", "Se 0.00 0.00 -1.69", "Se 1.63 -2.82 1.63", "Se 3.26 0.00 1.63", "Se 1.63 2.83 1.63", "Se -3.26 0.00 1.63", "Se -1.63 -2.83 1.63", "Se -1.63 2.83 1.63"]}], "lowest_neutral_shapes_of_the_search": [{"method": "r²SCAN+rVV10, roughly, in the small cell", "above_the_lowest_eV": 0.0, "net_spin_μB": 0, "structure": "One P lies 0.29 Å inwards from a site of Se, with 1 H at 1.41 Å and 3 Mo at 2.38 Å. One H lies 1.12 Å outwards from a site of Se, with 1 P at 1.41 Å."}, {"method": "r²SCAN+rVV10, roughly, in the small cell", "above_the_lowest_eV": 1.08, "net_spin_μB": 0, "structure": "One P lies 0.09 Å inwards from a site of Se, with 3 Mo at 2.43 and 2.47 (×2) Å. One H lies in the sheet's middle plane, in a hollow, with 3 Mo at 1.88 (×2) and 1.93 Å."}, {"method": "r²SCAN+rVV10, roughly, in the small cell", "above_the_lowest_eV": 1.11, "net_spin_μB": 0, "structure": "One P lies 0.23 Å sideways from a site of Se, with 1 H at 1.49 Å and 3 Mo at 2.43 (×2) and 2.63 Å. One H lies 0.18 Å outwards and 1.24 Å sideways from a site of Se, with 1 P at 1.49 Å and 1 Mo at 1.91 Å."}], "run_times": ["r²SCAN+rVV10 single point in our DFT code (48 atoms): 16 s on 4 vCPUs (AMD EPYC).", "r²SCAN+rVV10 rough relaxations of the search, up to eight in turn, in our DFT code, 17 runs (49 atoms): 45 to 1,494 s each on 4 vCPUs (AMD EPYC 9755).", "relaxations with a learned potential, and not DFT (49 atoms): 5 s on one shared H100.", "r²SCAN+rVV10 single point in our DFT code, 3 runs (108 to 109 atoms): 47 to 104 s each on 16 vCPUs (AMD EPYC, AMD EPYC 9755).", "r²SCAN+rVV10 relaxation in our DFT code, 14 runs (109 atoms): 113 to 608 s each on 16 vCPUs (AMD EPYC 9755, Intel Xeon 6975P-C).", "HSE06 single point in our DFT code (108 atoms): 20 s on one H200.", "HSE06 relaxation in our DFT code (109 atoms): 14 s on one H100.", "HSE06 search for a lower electronic state in our DFT code (109 atoms): 70 s on one H100.", "r²SCAN+rVV10 search for a lower electronic state in our DFT code (109 atoms): 1,110 s on 16 vCPUs (AMD EPYC 9755).", "screened hybrid single point in our DFT code (108 atoms): 43 s on one H200.", "screened hybrid single point with a search for a lower electronic state in our DFT code (109 atoms): 54 s on one H100.", "rev-vdW-DF2 single point in our DFT code (108 atoms): 37 s on 16 vCPUs (AMD EPYC).", "rev-vdW-DF2 relaxation with a search for a lower electronic state in our DFT code (109 atoms): 167 s on 16 vCPUs (AMD EPYC 9755).", "r²SCAN+rVV10 spin–orbit single point in our DFT code (108 atoms): 20 s on one H200.", "r²SCAN+rVV10 spin–orbit single point with a search for a lower electronic state in our DFT code (109 atoms): 37 s on one H100.", "r²SCAN+rVV10 single point in our DFT code (243 atoms): 16 s on one H100.", "r²SCAN+rVV10 relaxation in our DFT code (244 atoms): 16 s on one H100."]}